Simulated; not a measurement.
{"formula": "SrTm2S4", "space_group": "Pnma", "property": "orbital make-up of the electronic states", "method": {"name": "r²SCAN, with Löwdin's projections of the states", "program": "our DFT code", "known_error": "In our tests on 61 crystals, our DFT code and VASP agreed within 0.05 eV on a centre and 1 point on a share nine times in ten, but another choice of orbitals often changes a share by 10 to 60% of itself, and typically moves a centre by 0.1 eV, or by 0.3 for an early metal's d and 0.7 for a metal's p."}, "notes": ["Our DFT code projects the states on free atoms' orbitals, made orthogonal by Löwdin's method, and our own script averages over energy, so counts and shares are approximate.", "A shell's centre is the mean energy of the middle 80% of its filled states, over all its element's atoms, and its marks are the means around their 10% and 90% points. Its count includes its share of the bonds, so a formally empty shell has one too.", "Energies are from the valence-band top, and states are counted down to −17 eV. A shell may have gaps between its marks, so its centre is a mean and needn't be a level. Weight in a distant band can pull a mark far out, and the centre too.", "The shares of the highest filled and the lowest empty state are means over any states that are degenerate with them. Those within 0.3 eV can differ, since a flatter band nearby can outweigh that state.", "The rest of the states lies in shells that aren't named, such as most elements' outer s, or in no orbital, as between the atoms. Most metals' empty p shells aren't projected on, so their neighbours' counts and shares take in part of that weight.", "The empty d shell of Sr is projected on for the shares, and not for the counts.", "The d shells of Sr and Tm are wide enough to take in part of the neighbours' states, so their weight in the filled states can be too high.", "The remaining notes are on the crystal's structure and ground state.", "Tm is calculated as trivalent, with its 4f electrons held in the core, so their moment and levels are left out. Its PAW file is pslibrary's, regenerated with an added f projector that was set by agreement with VASP.", "Tm's empty 4f level may really lie below the conduction band, and narrow the gap.", "The gap in r²SCAN is usually too narrow, unless a real 4f level lies inside it."], "structure": {"cell": {"a": 11.948, "b": 3.932, "c": 14.167}, "sites": [["Sr", "4c", 0.2409, 0.25, 0.163], ["Tm", "4c", 0.0639, 0.25, 0.3894], ["Tm", "4c", 0.082, 0.25, 0.9001], ["S", "4c", 0.0869, 0.25, 0.5769], ["S", "4c", 0.2944, 0.25, 0.8302], ["S", "4c", 0.373, 0.25, 0.5276], ["S", "4c", 0.4745, 0.25, 0.2841]], "relaxed_in": "r²SCAN", "starting_structure": "a calculated one from the Materials Project"}, "values": {"filled_shells": {"Tm 5d": {"electrons_per_atom": 1.8, "centre_eV": null, "lower_mark_eV": null, "upper_mark_eV": -1.2}, "S 3p": {"electrons_per_atom": 4.9, "centre_eV": -1.89, "lower_mark_eV": -3.3, "upper_mark_eV": -0.7}}, "shares_within_0.3_eV_of_the_valence_band_top_percent": {"S 3p": 94, "Tm 5d": 3, "Sr 4d": 1, "the rest": 2}, "shares_within_0.3_eV_of_the_conduction_band_bottom_percent": {"Tm 5d": 59, "Sr 4d": 26, "S 3p": 6, "the rest": 9}, "shares_of_the_highest_filled_state_percent": {"S 3p": 96, "Tm 5d": 2, "the rest": 2}, "shares_of_the_lowest_empty_state_percent": {"Tm 5d": 59, "Sr 4d": 28, "S 3p": 4, "the rest": 10}}, "ground_state": {"method": "r²SCAN", "program": "our DFT code", "energy_above_hull_meV_per_atom": 0, "magnetic_order_without_4f_moments": "none"}, "notes_on_the_results": {"notes": ["Part of Tm 5d lies far down, among the s bands, which pull its lower mark down to −11.6 eV, and can pull its centre too, which comes out at −3.54 eV, so neither is given as a value."]}, "run_times": {"this_property": ["Our DFT code, r²SCAN single point with density of states, 2 runs (28 atoms, 63 k-points, 280-point k-mesh for the density of states): 71 to 81 s each on 16 vCPUs (AMD EPYC).", "Of these, the runs added for the analysis of the shells (methods run: r²SCAN) used 19 vCPU-minutes.", "Of these, the runs added for the analysis of the band edges (methods run: r²SCAN) used 22 vCPU-minutes.", "A calculation may also rest on runs that weren't added for it."]}}